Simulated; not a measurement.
{"formula": "Ca5Pd6Ag", "space_group": "Immm", "property": "electric field gradients and quadrupole couplings", "method": {"name": "r²SCAN", "program": "dft", "known_error": "In our tests on 74 crystals, 83 quadrupole couplings of various elements lay typically 10% from the measured ones, and within 25% four times in five, though small ones can be far off."}, "caution": "Some of these results are doubtful; see the notes after them.", "values": {"sites": null}, "structure": {"cell": {"a": 4.764, "b": 7.091, "c": 14.39}, "sites": [["Ca", "2a", 0, 0, 0], ["Ca", "4i", 0, 0, 0.3463], ["Ca", "4j", 0.5, 0, 0.1724], ["Pd", "4h", 0, 0.2561, 0.5], ["Pd", "8l", 0, 0.2533, 0.1613], ["Ag", "2d", 0.5, 0, 0.5]], "relaxed_in": "r²SCAN", "starting_structure": "a calculated one from the Alexandria database"}, "ground_state": {"method": "r²SCAN", "program": "dft", "energy_above_hull_meV_per_atom": 87, "magnetic_order": "none"}, "notes_on_the_results": {"notes": ["The gradients are for atoms at rest. Vzz is the tensor's principal value of largest size, in 10²¹ V/m², and η its asymmetry. C_Q is the size of eQVzz/h, for ⁴³Ca, which has spin 7/2 and Q = −40.8 mb (Stone, IAEA, INDC(NDS)-0833, 2021). A site's number counts its element's sites in the structure's order. None is given as a value, since a gradient at Ca didn't settle.", "At Ca1, Vzz = +1.61 along c and η = 0.64, so ⁴³Ca has C_Q = 1.59 MHz and its highest NQR line at 0.325 MHz.", "The gradient at Ca2 didn't settle, since its Vzz of about −0.16 changes by 0.04 on a coarser mesh of k-points.", "At Ca3, Vzz = −0.79 along b and η = 0.41, so ⁴³Ca has C_Q = 0.776 MHz and its highest NQR line at 0.163 MHz.", "Vzz at other sites: Pd1 −5.84, Pd2 −7.23, Ag +3.28.", "At another element's site that isn't called unsure, a coarser mesh of k-points may change the gradient by up to a quarter, or by 0.04 × 10²¹ V/m² where it is small."]}, "run_times": {"this_property": ["r²SCAN single point with electric field gradients, 2 runs (12 atoms): 8 s (432 k-points) and 20 s (960 k-points) on 16 vCPUs."]}}